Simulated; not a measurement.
{"formula": "Si3N4", "space_group": "P6_3/m", "property": "point defect", "of": {"defect": "Na on Si's site"}, "method": {"name": "HSE06 supercell at one k-point, with the atoms relaxed from where r²SCAN left them after a search in PBEsol, and corrected for its size, with r²SCAN's changes of energy in a larger supercell of 168 atoms", "program": "VASP 6.6.1, with our DFT code for the band gap and the permittivities, and pydefect 0.10.1 for the correction", "known_error": "This sort of defect wasn't checked systematically, but donors' levels deeper than 0.1 eV were 0.3 eV from measured ones on average, and anion vacancies' 0.5 eV; it binds localised holes less deeply than our study in r²SCAN, by up to 2 eV in the widest gaps; those tests had no larger supercell and no relaxation in the hybrid. This method failed a later check on impurities of many sorts, though it would have passed without the cases in Ge. It missed 11 of 52 measured levels, and we allowed at most a fifth. With each missed one put at a band edge, it was off by 17% of the gap on average, and a guess of mid-gap by 24%. That leaves out 54 more, which it hadn't settled or hadn't been run for. Of the 33 in hosts other than Ge it missed 2, and was off by 9%, against that guess's 24%."}, "notes": ["VASP then relaxed the perfect cell and eight of the defect's structures in HSE06, on the same lattice. The perfect cell's atoms hardly moved. The valence-band top is the perfect cell's highest level, moved by r²SCAN's step from its k-point to the true top, and the gap of 5.8 eV is HSE06's by our DFT code.", "The remaining notes are on the crystal's structure and ground state.", "The gap in r²SCAN is typically 20 to 30% too narrow, by our tests."], "caution": "Some of these results are doubtful; see the notes after them.", "structure": {"cell": {"a": 7.606, "c": 2.906}, "sites": [["Si", "6h", 0.1755, 0.4061, 0.25], ["N", "2c", "1/3", "2/3", 0.25], ["N", "6h", 0.3303, 0.2991, 0.25]], "relaxed_in": "r²SCAN", "starting_structure": "a measured one from the Crystallography Open Database"}, "values": {"host_band_gap_eV": 5.77, "stable_charges": null, "transition_levels": [{"charges": "+3/0", "above_valence_band_eV": null, "below_conduction_band_eV": null}, {"charges": "0/-1", "above_valence_band_eV": 1.04, "below_conduction_band_eV": 4.73}, {"charges": "-1/-2", "above_valence_band_eV": 1.74, "below_conduction_band_eV": 4.03}, {"charges": "-2/-3", "above_valence_band_eV": 2.41, "below_conduction_band_eV": 3.36}], "capture_of_a_carrier": {"charge_before": -2, "captures": "electron", "zero_phonon_line_eV": 3.36, "relaxation_energy_eV": 1.18, "mean_phonon_energy_meV": null, "huang_rhys_factor": null, "classical_barrier_to_nonradiative_capture_eV": null, "emission_peak_if_radiative_eV": 2.18, "emission_width_at_300_K_eV": 0.77}}, "ground_state": {"method": "r²SCAN", "program": "our DFT code", "energy_above_hull_meV_per_atom": 0, "magnetic_order": "none"}, "notes_on_the_results": {"notes": ["Charges from +3 to −3 were calculated, in a supercell of 84 atoms whose images lie 9.6 Å apart. There, at one mean-value k-point, away from Γ, VASP relaxed 47 defect structures with PBEsol, and then, with r²SCAN, the best at each charge that the defect held. A relaxation stops, often at its first step in the second functional, once it is predicted to gain under 4 meV more in the first or 8 meV in the second, and that gain is counted. One that runs out of steps may have up to 50 meV left. The size correction (after Kumagai and Oba) uses a static permittivity of 7.7.", "The study in r²SCAN has these doubts. The closed shell at a charge of +1 came out unstable beside a stable open one, from whose structure it wasn't started. So a lower form or spin of it may have been missed, and its energy and levels aren't settled. By this method a hole also traps itself in the perfect crystal, by 0.16 eV, so no more than the rest of its depth binds it to the defect. The hybrid started only from its structures, so a level beside a charge of +1 isn't settled here either.", "With r²SCAN, VASP also relaxed the states that are stable or nearly so in a larger supercell, of 168 atoms whose images lie 13.2 Å apart, and corrected them likewise. That changed their energies by +0.27 eV at +3, +0.05 eV at +2, +0.13 eV at +1, +0.03 eV at 0, −0.03 eV at −1, 0.00 eV at −2 and −0.03 eV at −3. HSE06 wasn't run in that cell, and its energies at those charges are given the same changes.", "As the Fermi level rises through the gap, the defect's charge seems to go from +3 to 0, then −1, then −2, then −3. (+3/0) isn't settled, and came out 0.89 eV above the valence-band top and 4.88 eV below the conduction-band bottom. It takes more than one electron at once (negative U), and there the charge +2 lies 0.39 eV higher and +1 lies 0.72 eV higher. (0/−1) lies 1.04 eV above the valence-band top and 4.73 eV below the conduction-band bottom. (−1/−2) lies 1.74 eV above the valence-band top and 4.03 eV below the conduction-band bottom. (−2/−3) lies 2.41 eV above the valence-band top and 3.36 eV below the conduction-band bottom.", "Counting from the valence-band top, the study from r²SCAN's energies, in the same gap, has (+3/0) at 0.73 eV; (0/−1) at 1.27 eV; (−1/−2) unsettled at 1.85 eV; (−2/−3) at 2.61 eV. That study's energy at a charge of −2 isn't plain r²SCAN's, whose self-interaction tends to spread a carrier. The trapped hole's energy is taken from its orbital, as calculated in the same structure without that carrier. Not all of that study's levels are settled.", "At a charge of −3, it has 4 N at 2.05 to 2.08 Å, where Si had 4 N at 1.73 Å. At a charge of −2, with one unpaired electron and 76% of the atoms' spin on one N, it has 4 N at 2.20 to 2.38 Å, where Si had 4 N at 1.73 Å (of which 1 N is now 3.94 Å away), and lies 2.0 Å off the site. At a charge of −1, with two unpaired electrons and 76% of the atoms' spin on two N, it has 4 N at 2.22 to 2.43 Å, where Si had 4 N at 1.73 Å (of which 1 N is now 4.02 Å away), and lies 2.1 Å off the site. At a charge of 0, with three unpaired electrons and 75% of the atoms' spin on three N, it has 7 N at 2.38 to 2.88 Å and 1 Si at 2.88 Å, where Si had 4 N at 1.73 Å and 1 Si at 3.05 Å (of which 1 N is now 4.06 Å away), and lies 2.3 Å off the site. At a charge of +3, it has 6 N at 2.31 to 2.64 Å and 1 Si at 2.79 Å, where Si had 4 N at 1.73 Å, and lies 2.6 Å off the site, and one N atom has moved 1.8 Å towards the defect's site, and two N have formed a bond of 1.34 Å.", "At a charge of +1 it can rearrange, but the best such structure that was found misses being stable by 0.72 eV where it comes nearest: it has 7 N at 2.37 to 2.89 Å and 2 Si at 2.84 Å, where Si had 4 N at 1.73 Å (of which 1 N is now 3.10 Å away), and lies 2.2 Å off the site, and one N atom has moved 1.5 Å off its site, and two N have formed a bond of 1.29 Å.", "The defect's own relaxation in HSE06 gained 0.09 eV at +3, 0.04 eV at +2, 0.04 eV at +1, 0.03 eV at 0, 0.15 eV at −1, 0.01 eV at −2 and 0.00 eV at −3. With self-interaction taken out, the study in r²SCAN traps a hole 2.61 eV from the valence-band top, at a charge of −2. Methods can differ by half an eV or more on such a carrier, even on one structure.", "At a charge of −2 the defect can capture an electron from the conduction-band bottom, which frees 3.36 eV. The atoms then rearrange, by 9.7 amu^½ Å in mass-weighted distance, and give 1.18 eV to phonons, so the emission peaks at 2.18 eV. Of that relaxation, 0.32 eV is the correction for the cell's size, mostly for the ions' polarisation beyond it. The motion and its forces are only those within the cell. An atom moves by 1.5 Å or more, so that distance is too long if a like site lies nearer. By the forces that set off that motion, the phonons' mean energy is 83 meV, and so the Huang–Rhys factor is 14. That makes the band 0.74 eV wide at half its height in the cold, and 0.77 eV at 300 K. The two states' parabolas cross 1.0 eV up, which is the classical barrier to capture without light. Any error in HSE06's gap passes into these energies. One pair of parabolas doesn't describe so long a move, so the phonons' energy, the Huang–Rhys factor and the barrier can't be trusted. In our one test, HSE06 put the emission of C in GaN 0.6 eV too low.", "Each charge's spin was chosen at a k-point that splits degenerate levels, and in PBEsol unless another came close there, so a higher one may be the true one. At a charge of −2, −1, 0 and +3 it has moved so far that it is really an interstitial beside a vacancy. This Na has no valence electron left to give once the defect's charge is −3, so at +3 the further holes are on the host's atoms. Only the nearest neighbours are listed, so longer bonds may be left out.", "HSE06 often makes so wide a gap too narrow, by a few tenths of an eV or, in the widest, by over 2 eV, so levels may lie further from one edge or both than is given, and one just inside the true gap may be missed.", "This defect has no settled list of stable charges in r²SCAN, HSE06 or DD-RSH-CAM, so the functionals aren't compared on those, or on whether it has donor or acceptor levels. Of the levels that can be compared, (0/−1) differs most: r²SCAN, HSE06 and DD-RSH-CAM put it 22%, 18% and 26% of the way up their gaps, and differ by 8% of the gap. Levels that aren't settled in r²SCAN, HSE06 or DD-RSH-CAM are left out of this comparison, and the functionals may differ more on those. These results aren't independent: each hybrid starts from r²SCAN's structures and spins and tries no other charge, and r²SCAN takes HSE06's band edges.", "Across a series of dopants on Si's site in this crystal, r²SCAN, HSE06 and DD-RSH-CAM mostly agree on the trend of the levels that all three give as values. Among 17 dopants, 121 pairs of those levels have the same charges and lie at least 5% of the gap apart in some functional, and all three put 120 of these pairs in the same order. That leaves out any level that one of them doesn't settle, on which they may agree less. On whether a dopant can turn positive, negative, both or neither anywhere in the gap, they agree for 11 of the 12 whose stable charges all three give."]}, "run_times": {"this_property": ["Our DFT code, r²SCAN single point (14 atoms, 72 k-points): 5 s on 4 vCPUs (AMD EPYC).", "Our DFT code, HSE06 single point with band energies (14 atoms, 63 k-points, bands at 6 k-points): 34 s on 16 vCPUs (AMD EPYC).", "Our DFT code, r²SCAN single point with band energies (14 atoms, 160 k-points, bands at 4 k-points): 6 s on 4 vCPUs (AMD EPYC).", "Our DFT code, r²SCAN DFPT Γ-point phonons, permittivity and Born charges with their ground state (14 atoms, 72 k-points, further k-points of its own for the field's response): 18 s on 16 vCPUs (AMD EPYC).", "pydefect, finite-size charge corrections, 72 runs: 2 to 4 s each on 4 vCPUs, summing to 3.3 min.", "Its runs, timed or not, include those on the perfect crystal, and the semilocal search for the defect's structures."]}}